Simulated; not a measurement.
{"formula": "Tl2BaMo2O8", "space_group": "R-3m", "property": "dielectric response", "method": {"name": "r²SCAN perturbation theory, at 0 K", "program": "dft"}, "notes": ["The indices and the reflectance, at normal incidence, hold well below the gap and above the vibrations, and the polarisability is by Clausius and Mossotti's relation. A single permittivity is a mean over directions, and the single index and the reflectance follow from the mean electronic permittivity. The principal indices are listed lowest first, and the birefringence is their spread.", "Tensors have x along a and y in the plane of a and b, and a Born tensor is that of the atom at its site's listed position, with a row for each direction of the field. An element's sites are numbered in the structure's order.", "The listed frequencies are harmonic, at Γ and transverse, with each degenerate set given once, and a negative one is imaginary. Stability away from Γ wasn't calculated.", "The values leave out spin–orbit coupling.", "The remaining notes are on the crystal's structure and ground state.", "In a wide-gap oxide of Ti, V, Nb, Ta, Mo or W, the gap in r²SCAN is typically 0 to 15% below the measured edge of absorption, by our tests."], "caution": "Some of these results are doubtful; see the notes after them.", "structure": {"cell": {"a": 6.061, "c": 22.039}, "sites": [["Tl", "6c", 0, 0, 0.1944], ["Ba", "3a", 0, 0, 0], ["Mo", "6c", 0, 0, 0.4018], ["O", "6c", 0, 0, 0.322], ["O", "18h", 0.1602, 0.8398, 0.5727]], "relaxed_in": "r²SCAN", "starting_structure": "a calculated one from the Materials Cloud three-dimensional crystals database, as copied in the data set Massive Atomic Diversity"}, "values": {"static_permittivity": null, "electronic_permittivity": 3.85, "ionic_permittivity": null, "refractive_index": 1.96, "principal_refractive_indices": [1.958, 1.965, 1.965], "birefringence": 0.006, "reflectance_below_the_gap": 0.106, "electronic_polarisability_Å3_per_formula_unit": 27.2, "static_permittivity_tensor": null, "electronic_permittivity_tensor": [[3.86, 0, 0], [0, 3.86, 0], [0, 0, 3.83]], "born_charges_e": [{"site": "Tl", "mean": 2.04, "tensor": [[1.8, 0, 0], [0, 1.8, 0], [0, 0, 2.52]]}, {"site": "Ba", "mean": 2.88, "tensor": [[2.97, 0, 0], [0, 2.97, 0], [0, 0, 2.71]]}, {"site": "Mo", "mean": 3.79, "tensor": [[3.87, 0, 0], [0, 3.87, 0], [0, 0, 3.64]]}, {"site": "O1", "mean": -1.65, "tensor": [[-0.8, 0, 0], [0, -0.8, 0], [0, 0, -3.36]]}, {"site": "O2", "mean": -1.88, "tensor": [[-2.66, 0.94, 0.58], [0.94, -1.58, -0.34], [0.64, -0.37, -1.39]]}], "infrared_active_frequencies_cm-1": [-43, 42, 71, 120, 137, 304, 317, 329, 811, 832, 912], "permittivity_that_each_adds": null, "other_optical_frequencies_cm-1": [45, 47, 72, 86, 90, 104, 110, 303, 336, 373, 807, 842, 909], "highest_polar_longitudinal_frequency_cm-1": 923}, "ground_state": {"method": "r²SCAN", "program": "dft", "energy_above_hull_meV_per_atom": 12, "magnetic_order": "none"}, "notes_on_the_results": {"notes": ["The static permittivity is too unsure to count as a result. A vibration at Γ is imaginary, at 43i cm⁻¹, so in r²SCAN the crystal would distort, unless zero-point motion or heat holds it. The ions' response holds only at a minimum. Moving the atoms along the vibration at 43i cm⁻¹ would lower the space group to Cm or C2, or further, depending on how its components are combined. From the electrons and the real vibrations alone, the static permittivity would be 19.2 in the plane of a and b and 14.5 along c, with a mean of 17.6. That leaves out a polar vibration that came out imaginary or at zero, so a real crystal's value may be far higher for a field along that vibration's dipole.", "The lowest optical vibration's kinetic energy is 51% O and 44% Ba, and the highest one's 99% O.", "By site, the lowest vibration's kinetic energy is 44% Ba, 36% O1 and 15% O2.", "The structure's symmetry forbids piezoelectricity."], "on_the_method": {"known_error": "In our tests against measurements, in r²SCAN, electronic permittivities under 5, in transition metals' compounds, were typically 10% off (4 crystals)."}}, "run_times": {"this_property": ["r²SCAN DFPT Γ-point phonons, permittivity and Born charges with their ground state (13 atoms, 49 k-points, further k-points of its own for the field's response): 21 s on 16 vCPUs (AMD EPYC)."]}}